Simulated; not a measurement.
{"formula": "Ti3TaRh", "space_group": "C2/m", "property": "Bader charges", "method": {"name": "r²SCAN, with Bader's analysis of the density", "program": "our DFT code", "known_error": "In our tests on over 100 crystals, our DFT code's and VASP's mean charges of an element differed by 0.01 e in the median, and by about 0.3 e at most, in perchlorates, where our DFT code's match a calculation with all the electrons."}, "notes": ["Sites are numbered by element in the order of the structure's list, and are given only where an element's atoms differ by 0.05 e or more.", "A Bader charge is not an oxidation state: in a salt it's usually smaller, and in an alloy it also counts how the atoms share the space.", "Our own script averages the atoms' charges, and gives any maximum of the density on a bond between two like atoms of a non-metal or metalloid to those atoms.", "Electrons between the atoms, as in an electride, count as an atom's unless the density has a maximum there.", "The values leave out spin–orbit coupling."], "structure": {"cell": {"a": 16.082, "b": 3.08, "c": 6.687, "beta": 102.41}, "sites": [["Ti", "4i", 0.001, 0, 0.2367], ["Ti", "4i", 0.1927, 0, 0.8695], ["Ti", "4i", 0.2008, 0, 0.3359], ["Ta", "4i", 0.3991, 0, 0.4499], ["Rh", "4i", 0.4013, 0, 0.947]], "relaxed_in": "r²SCAN", "starting_structure": "a calculated one from the Alexandria database"}, "values": {"mean_charges_e": {"Ti": 0.93, "Ta": -1.05, "Rh": -1.73}, "charges_of_unlike_sites_e": {"Ti1": 1.17, "Ti2": 0.72, "Ti3": 0.89}, "mean_basin_volumes_Å3": {"Ti": 11.9, "Ta": 23.4, "Rh": 21.8}}, "ground_state": {"method": "r²SCAN", "program": "our DFT code", "energy_above_hull_meV_per_atom": 51, "magnetic_order": "none"}, "run_times": {"this_property": ["Our DFT code, r²SCAN single point with Bader charges (10 atoms, 640 k-points): 21 s on 16 vCPUs (AMD EPYC)."]}}